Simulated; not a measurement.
{"formula": "KPbLaCl6", "space_group": "P4_2nm", "property": "Bader charges", "method": {"name": "r²SCAN+rVV10, with Bader's analysis of the density", "program": "our DFT code", "known_error": "In our tests on over 100 crystals, our DFT code's and VASP's mean charges of an element differed by 0.01 e in the median, and by about 0.3 e at most, in perchlorates, where our DFT code's match a calculation with all the electrons."}, "notes": ["A Bader charge is not an oxidation state: in a salt it's usually smaller, and in an alloy it also counts how the atoms share the space.", "Our own script averages the atoms' charges, and gives any maximum of the density on a bond between two like atoms of a non-metal or metalloid to those atoms.", "The values leave out spin–orbit coupling.", "The remaining notes are on the crystal's structure and ground state.", "Without spin–orbit coupling, the gap in r²SCAN+rVV10 of a halide of Tl or Pb is typically about 10% too narrow.", "With spin–orbit coupling a gap in r²SCAN+rVV10 is usually too narrow, so it needn't be nearer the real one than the gap without."], "values": {"mean_charges_e": {"K": 0.86, "Pb": 1.38, "La": 2.14, "Cl": -0.73}, "mean_basin_volumes_Å3": {"K": 20.9, "Pb": 24.6, "La": 21.1, "Cl": 37.2}}, "structure": {"cell": {"a": 6.754, "c": 13.382}, "sites": [["K", "2a", 0, 0, 0], ["Pb", "2a", 0, 0, 0.3331], ["La", "2a", 0, 0, 0.6661], ["Cl", "4c", 0.1853, 0.1853, 0.5042], ["Cl", "4c", 0.1994, 0.1994, 0.819], ["Cl", "4c", 0.2076, 0.2076, 0.1755]], "relaxed_in": "r²SCAN+rVV10", "starting_structure": "a calculated one from the Alexandria database"}, "ground_state": {"method": "r²SCAN+rVV10", "program": "our DFT code", "energy_above_hull_meV_per_atom": 104, "magnetic_order": "none"}, "notes_on_the_results": {"notes": ["The basins leave out 5% of the cell, where the density is under 0.001 electrons per bohr³."]}, "run_times": {"this_property": ["Our DFT code, r²SCAN+rVV10 single point with Bader charges (18 atoms, 64 k-points): 89 s on 4 vCPUs (Intel Xeon)."]}}